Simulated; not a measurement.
{"formula": "SrZnSbF", "space_group": "P4/nmm", "property": "shifts of the vibrations at Γ with pressure", "method": {"name": "harmonic modes at Γ, from force constants by perturbation theory in r²SCAN, in cells with 1% less and more volume, with the shape and atoms relaxed", "program": "The DFT code, with our own scripts for the modes and their slopes", "known_error": "In our tests on 14 insulators without moments, half of 62 measured slopes, all under 10 cm⁻¹ per GPa, were met within 0.4, and nine in ten within 1.1."}, "notes": ["A Grüneisen parameter is −d ln ν/d ln V, and a slope is that times the frequency over the bulk modulus, both at zero pressure and 0 K.", "Under 50 cm⁻¹ neither a Grüneisen parameter nor a slope counts as a value, since a small error in the forces can change them much.", "In our tests, two codes' Grüneisen parameters differed by up to 0.15 for lines above 170 cm⁻¹, and mostly by up to 0.4 for those from 90 to 150, and none under 90 was compared. For a line near 90 cm⁻¹ that pressure softens fast, they were −5.9 and −4.4.", "Polar modes are taken at their transverse frequencies.", "The values leave out spin–orbit coupling.", "The remaining notes are on the crystal's structure and ground state.", "With spin–orbit coupling a gap in r²SCAN is usually too narrow, so it needn't be nearer the real one than the gap without."], "caution": "The crystal's structure or ground state is in some doubt; see the notes after the results.", "structure": {"origin_choice": 2, "cell": {"a": 4.296, "c": 9.467}, "sites": [["Sr", "2c", 0.25, 0.25, 0.3619], ["Zn", "2a", 0.75, 0.25, 0], ["Sb", "2c", 0.25, 0.25, 0.8227], ["F", "2b", 0.75, 0.25, 0.5]], "relaxed_in": "r²SCAN", "starting_structure": "a calculated one from the Materials Project"}, "values": {"highest_mode_slope_cm-1_per_GPa": 7.0, "highest_mode_gruneisen_parameter": 1.35, "least_gruneisen_parameter_of_modes_from_50_cm-1": 0.9, "modes": [{"frequency_cm-1": 40, "symmetry": "Eg", "allowed_in": "Raman", "gruneisen_parameter": null, "slope_cm-1_per_GPa": null, "kinetic_energy_and_motion": "Sb 69%, Zn 26%"}, {"frequency_cm-1": 69, "symmetry": "Eu", "allowed_in": "infrared", "gruneisen_parameter": 3.3, "slope_cm-1_per_GPa": 4.4, "kinetic_energy_and_motion": "Sr 50%, Zn 29%"}, {"frequency_cm-1": 77, "symmetry": "A2u", "allowed_in": "infrared", "gruneisen_parameter": 2.6, "slope_cm-1_per_GPa": 3.9, "kinetic_energy_and_motion": "Sr 62%, Sb 27%"}, {"frequency_cm-1": 115, "symmetry": "Eg", "allowed_in": "Raman", "gruneisen_parameter": 1.6, "slope_cm-1_per_GPa": 3.6, "kinetic_energy_and_motion": "Sr 90%"}, {"frequency_cm-1": 119, "symmetry": "B1g", "allowed_in": "Raman", "gruneisen_parameter": 1.6, "slope_cm-1_per_GPa": 3.7, "kinetic_energy_and_motion": "Zn 100%"}, {"frequency_cm-1": 130, "symmetry": "Eu", "allowed_in": "infrared", "gruneisen_parameter": 1.8, "slope_cm-1_per_GPa": 4.7, "kinetic_energy_and_motion": "Zn 48%, Sb 48%"}, {"frequency_cm-1": 137, "symmetry": "A1g", "allowed_in": "Raman", "gruneisen_parameter": 1.0, "slope_cm-1_per_GPa": 2.7, "kinetic_energy_and_motion": "Sb 60%, Sr 40%"}, {"frequency_cm-1": 151, "symmetry": "Eg", "allowed_in": "Raman", "gruneisen_parameter": 1.7, "slope_cm-1_per_GPa": 5.0, "kinetic_energy_and_motion": "Zn 67%, Sb 30%"}, {"frequency_cm-1": 155, "symmetry": "A1g", "allowed_in": "Raman", "gruneisen_parameter": 0.9, "slope_cm-1_per_GPa": 2.7, "kinetic_energy_and_motion": "Sr 60%, Sb 40%"}, {"frequency_cm-1": 189, "symmetry": "A2u", "allowed_in": "infrared", "gruneisen_parameter": 1.02, "slope_cm-1_per_GPa": 3.8, "kinetic_energy_and_motion": "Zn 63%, Sb 22%"}, {"frequency_cm-1": 214, "symmetry": "Eu", "allowed_in": "infrared", "gruneisen_parameter": 1.94, "slope_cm-1_per_GPa": 8.3, "kinetic_energy_and_motion": "F 83%, Sr 17%; stretches Sr–F"}, {"frequency_cm-1": 216, "symmetry": "B1g", "allowed_in": "Raman", "gruneisen_parameter": 1.43, "slope_cm-1_per_GPa": 6.1, "kinetic_energy_and_motion": "F 100%; stretches Sr–F"}, {"frequency_cm-1": 258, "symmetry": "A2u", "allowed_in": "infrared", "gruneisen_parameter": 1.08, "slope_cm-1_per_GPa": 5.5, "kinetic_energy_and_motion": "F 76%; stretches Sr–F"}, {"frequency_cm-1": 263, "symmetry": "Eg", "allowed_in": "Raman", "gruneisen_parameter": 1.35, "slope_cm-1_per_GPa": 7.0, "kinetic_energy_and_motion": "F 98%; stretches Sr–F"}], "bulk_modulus_GPa": 50, "percent_change_of_axes_for_1_percent_of_volume": {"a": 0.25, "c": 0.5}}, "ground_state": {"method": "r²SCAN", "program": "dft", "energy_above_hull_meV_per_atom": 0, "magnetic_order": "none"}, "notes_on_the_results": {"notes": ["A separate calculation of its harmonic spectrum, by frozen waves, found no imaginary mode at its own wavevectors.", "The remaining notes are on the crystal's structure and ground state.", "In r²SCAN, a gap as narrow as this crystal's is often half the real one, or less."]}, "run_times": {"this_property": ["r²SCAN relaxation in a fixed cell, 5 runs (8 atoms, 216 k-points): from 10 s (1 step) to 20 s (3 steps) on 4 vCPUs, summing to 76 s.", "r²SCAN DFPT Γ-point phonons with their ground state, 4 runs (8 atoms): from 19 s (216 k-points) to 66 s (968 k-points) on 16 vCPUs (AMD EPYC), summing to 3.4 min.", "Together these used 59 vCPU-minutes."]}}